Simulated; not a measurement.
{"formula": "Zr3CoGe2", "space_group": "Pnma", "property": "magnetic ground state among collinear orders", "method": {"name": "r²SCAN", "program": "dft", "known_error": "On metals of V to Ni other than oxides and halides in our tests, it told rightly whether a magnet has a net moment or is an antiferromagnet in 82 of 96, made strong magnets' net moments 14% too large on average, and gave moments to 13 of 22 that have no magnetic order. Its competing phases and elements may have used any of our builds. Put on one zero, their energies agreed within 0.13 meV per atom in nine of ten, but about one magnetic run in fifty ended in another state."}, "notes": ["The moments are spins alone, and a site's is that within a sphere whose radius is about 0.4 of its atom's shortest bond.", "A label such as Zr2 counts that element's sites, in the structure's order.", "r²SCAN puts the magnetic metals Cr, Fe and Co too low in energy beside many of their compounds, so one that has been made can seem unstable, most of all where that element is among its competing phases.", "Plain r²SCAN's moments in the antiferromagnetic metals that we tested were about right where the measured ones are large, but 1 to 2 μB too high where those are about 2 μB or less. Plain r²SCAN also gives moments, small or large, to many metals that have no magnetic order."], "caution": "Some of these results are doubtful; see the notes after them.", "values": {"magnetic_order": "antiferromagnetic", "kind_of_order_is_decided_in_this_method": true, "net_moment_μB_per_formula_unit": 0.0, "site_moments_μB": {"Zr2": [0.04, -0.04], "Zr3": [0.15, -0.15], "Co": [0.86, -0.86]}, "list_of_orders": [{"order": "the ground state's order (spins opposed in none of the Co–Co pairs at 3.91 Å, none at 4.57 Å and all at 5.83 Å)", "energy_meV_per_magnetic_atom": -10.9}, {"order": "spins opposed in none of the Co–Co pairs at 3.91 Å, none at 4.57 Å and half at 5.83 Å", "energy_meV_per_magnetic_atom": -10.5}, {"order": "spins opposed in none of the Co–Co pairs at 3.91 Å, all at 4.57 Å and none at 5.83 Å", "energy_meV_per_magnetic_atom": -5.4}, {"order": "spins opposed in none of the Co–Co pairs at 3.91 Å, half at 4.57 Å and half at 5.83 Å", "energy_meV_per_magnetic_atom": -3.2}, {"order": "parallel spins", "energy_meV_per_magnetic_atom": 0}, {"order": "spins opposed in all of the Co–Co pairs at 3.91 Å, half at 4.57 Å and all at 5.83 Å", "energy_meV_per_magnetic_atom": 1.3}]}, "structure": {"cell": {"a": 10.744, "b": 3.907, "c": 10.495}, "sites": [["Zr", "4c", 0.0506, 0.25, 0.1244], ["Zr", "4c", 0.2168, 0.25, 0.8048], ["Zr", "4c", 0.3795, 0.25, 0.0625], ["Co", "4c", 0.1341, 0.25, 0.3603], ["Ge", "4c", 0.3087, 0.25, 0.5047], ["Ge", "4c", 0.4836, 0.25, 0.8117]], "relaxed_in": "r²SCAN", "starting_structure": "a calculated one from the Alexandria database"}, "ground_state": {"method": "r²SCAN", "program": "dft", "energy_above_hull_meV_per_atom": 29}, "notes_on_the_results": {"notes": ["By their coarse meshes of k-points, the list's energies can be several meV off.", "Spins are parallel out to 4.55 Å, and opposed in all of the Co–Co pairs at 5.85 Å and in all at 6.13 Å. The spins form (100) layers 2.5 to 2.9 Å apart, two up and two down.", "This is the lowest state found from 11 collinear starts. The list's distances and energies, per Co, are from rougher runs with fewer k-points, on the structure relaxed from parallel spins. With the two compared states relaxed and with the full k-points, this state lies 13.5 meV per Co below parallel spins. The list leaves out further states, from +1.5 up."]}}